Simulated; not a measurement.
{"title": "Si₂H₆(g) → SiH₃* + SiH₃*, at the two atoms of one dimer (bare Si and bare Si) on otherwise H-covered Si₀.₅Ge₀.₅(001)-2×1, strained to the lattice of Si (−2.0%)", "sort": "dissociative adsorption", "process": "epitaxy on Si₀.₅Ge₀.₅ from the vapour, or its doping, pretreatment or contamination", "equation": "Si₂H₆(g) → SiH₃* + SiH₃*", "surface": "H-covered Si₀.₅Ge₀.₅(001)-2×1, strained to the lattice of Si (−2.0%): rows of dimers, eight to a cell. Each dangling bond bears H, except at the reacting site. The site is the two atoms of one dimer (Si and Si), which are bare. What it costs to uncover a site isn't counted. In the equation, * marks a group on the surface.", "molecules": ["disilane"], "series": [{"series": "dissociative adsorption, as the crystal changes (reaction: Si₂H₆(g) → SiH₃* + SiH₃*; face: (001)-2×1; cover of the other sites: H; strain: that of growth on Si; at the two atoms of one dimer (bare Si and bare Si))", "what_changes": "the crystal", "here": "Si₀.₅Ge₀.₅"}, {"series": "dissociative adsorption, as the reaction changes (crystal: Si₀.₅Ge₀.₅; face: (001)-2×1; cover of the other sites: H; strain: that of growth on Si; at the two atoms of one dimer (bare Si and bare Si))", "what_changes": "the reaction", "here": "Si₂H₆(g) → SiH₃* + SiH₃*"}, {"series": "dissociative adsorption, as the site's atoms change (reaction: Si₂H₆(g) → SiH₃* + SiH₃*; crystal: Si₀.₅Ge₀.₅; face: (001)-2×1; cover of the other sites: H; site: the two atoms of one dimer; strain: that of growth on Si)", "what_changes": "the site's atoms", "here": "at the two atoms of one dimer (bare Si and bare Si)"}, {"series": "dissociative adsorption, as the strain changes (reaction: Si₂H₆(g) → SiH₃* + SiH₃*; crystal: Si₀.₅Ge₀.₅; face: (001)-2×1; cover of the other sites: H; at the two atoms of one dimer (bare Si and bare Si))", "what_changes": "the strain", "here": "that of growth on Si"}], "method": {"slab": "The slab has 7 atomic layers, and was built, before its strain, at the weighted mean of the r²SCAN+rVV10 lattice constants of Si and Ge. Its atoms are in one fixed random arrangement, apart from the site's, and other arrangements would give other values. Its lowest two layers are held, as is the underside's ending of H. The top's reconstruction and cover were chosen, and weren't tested against others. For this record DFT relaxed all but the 64 held atoms of the slab's 158 (Ge₅₅Si₅₇H₄₆), in a periodic cell of 15.37 by 15.37 Å at 90° (2.36 nm²) that is 27.5 Å high.", "dft": "Plane-wave PAW DFT in our DFT code, with a cutoff of 510 eV (around which the plane waves fade out), the single k-point (0.25, 0.25), Gaussian smearing of 0.02 eV and a dipole correction. Each gas is one molecule in a box, at the same cutoff. Structures were converged on r²SCAN+rVV10's own forces, to 0.03 eV/Å unless a doubt says otherwise, by our optimiser, in which a learned potential only chooses the next point. Each energy is then a single point with a search for lower electronic states, magnetic ones included. The values in HSE06-D3(BJ), rev-vdW-DF2, RPBE and ωB97M-V are such single points on r²SCAN+rVV10's structures, and not those methods' own minima or saddles. RPBE has no dispersion term, so can put a state that dispersion binds, as it does a large adsorbed molecule, far too high.", "search": "Paths were searched with the potential PET-MAD (PET-MAD-S 1.6, learned from r²SCAN without spin), with D3(BJ) added. From 2 choices of reacting atoms it relaxed 112 poses with the bonds half made, tried to climb from 19 of them to saddles, and drove the bonds from 10 other starts, and found 12 paths, repeats included. 3 of the lowest paths were then tried in DFT. The record gives one that runs downhill from the gas if there is one, and otherwise the lowest, preferring those without side reactions. Each saddle has a negative curvature in DFT, and was followed down on both sides. A lower path, or another reaction altogether, may exist. Any barrier between the gas and the path's start wasn't searched for in DFT.", "zero_point_terms": "They are harmonic, from the vibrations of 14 atoms at and around the reacting bonds, with all the others held. Each is for r²SCAN+rVV10's own states, and needn't suit a method whose value is between others.", "warnings": "The optimiser's points go through the program's interface for dynamics, which can warn of a trajectory's energy whenever the search jumps to an unrelated structure. A real change of electronic state at a given structure shows against its single point, and is then listed as a doubt."}, "known_errors": ["This sort of step missed our check against measurements. Against 3 measured activation energies of hydrides' and HCl's sticking on Si(001) and Ge(001), with zero-point terms added and the lowest of our mechanisms for each, r²SCAN+rVV10 was off by 0.33 eV on average (98% of their mean size), and too low in each. On the same structures the error was 0.26 eV (77%) in HSE06-D3(BJ), 0.21 eV (62%) in rev-vdW-DF2, 0.19 eV (57%) in RPBE. An apparent activation energy of sticking is only a rough measure of the saddle's energy from the gas.", "In 94 random steps of this kind, a second search with two to four times the tries found a path more than 0.1 eV lower, or one with no barrier, in 6, where barriers averaged 1.0 eV. Six slower ones hadn't ended, and neither search can find a mechanism that wasn't among its routes.", "On our structures, mostly of non-metals, VASP's single points repeated 133 of r²SCAN+rVV10's barriers to 0.008 eV on average (1% of their mean size), and 159 reaction energies to 0.012 eV (1%). A finer k-mesh moved such values by under 0.01 eV on average (under 1%), and by 0.17 eV at most.", "Energies are electronic ones, extrapolated to no smearing, with no zero-point, thermal or entropy terms and no spin–orbit coupling. They hold for this slab and coverage, and the slab's size wasn't varied for this case."], "doubts": ["Some of these results are doubtful; see the notes after them."], "reacting_bonds": {"site_and_mechanism": "SiH₃ goes to a surface Si atom and SiH₃ to the other", "bonds_to_form": ["Si159–Si12", "Si160–Si11"], "bonds_to_break": ["Si159–Si160"]}, "outcome": "One saddle was found on the path.", "values": [{"quantity": "barrier", "definition": "The energy of the saddle less that of the path's start.", "eV": {"r²SCAN+rVV10": 0.59, "HSE06-D3(BJ)": 0.63, "rev-vdW-DF2": 0.62, "RPBE": 0.65, "ωB97M-V": 0.75}, "agreement": "The slab's 4 methods with dispersion span 0.16 eV, or 27% of r²SCAN+rVV10's value.", "zero_point_term_to_add_eV": {"r²SCAN+rVV10": -0.04}}, {"quantity": "saddle's energy from the gas", "definition": "The energy of the saddle less that of the reactants apart. It's negative where the saddle lies below the gas's level.", "eV": {"r²SCAN+rVV10": 0.14, "HSE06-D3(BJ)": -0.01, "rev-vdW-DF2": 0.22, "RPBE": 0.81, "ωB97M-V": 0.18}, "agreement": "The slab's 4 methods with dispersion lie on both sides of zero, and span 0.23 eV, or 164% of r²SCAN+rVV10's value. RPBE, without dispersion, has the same sign as r²SCAN+rVV10.", "zero_point_term_to_add_eV": {"r²SCAN+rVV10": -0.01}}, {"quantity": "reverse barrier", "definition": "The energy of the saddle less that of the path's end.", "eV": {"r²SCAN+rVV10": 2.78, "HSE06-D3(BJ)": 2.83, "rev-vdW-DF2": 2.61, "RPBE": 2.6, "ωB97M-V": 2.95}, "agreement": "The slab's 4 methods with dispersion span 0.34 eV, or 12% of r²SCAN+rVV10's value.", "zero_point_term_to_add_eV": {"r²SCAN+rVV10": -0.05}}, {"quantity": "largest rise", "definition": "Each method's own largest rise from one state to a later one, between the reactants and the products, among the states that it calculated. In r²SCAN+rVV10 it's from the path's start to the saddle.", "eV": {"r²SCAN+rVV10": 0.59, "HSE06-D3(BJ)": 0.63, "rev-vdW-DF2": 0.62, "RPBE": 0.81, "ωB97M-V": 0.75}, "agreement": "The slab's 4 methods with dispersion span 0.16 eV, or 27% of r²SCAN+rVV10's value.", "zero_point_term_to_add_eV": {"r²SCAN+rVV10": -0.04}}, {"quantity": "adsorption energy", "definition": "The energy of the path's start less that of the reactants apart. It's negative where the gas binds, before it reacts. Only places near the reacting sites were searched.", "eV": {"r²SCAN+rVV10": -0.45, "HSE06-D3(BJ)": -0.64, "rev-vdW-DF2": -0.4, "RPBE": 0.16, "ωB97M-V": -0.57}, "agreement": "The slab's 4 methods with dispersion agree on the sign, and span 0.24 eV, or 53% of r²SCAN+rVV10's value. RPBE, without dispersion, has the opposite sign to r²SCAN+rVV10.", "zero_point_term_to_add_eV": {"r²SCAN+rVV10": 0.03}}, {"quantity": "reaction energy", "definition": "The energy of the path's end less that of the reactants apart. It's negative where the step releases energy. The product is the minimum in which this path ends, and may not be the lowest.", "eV": {"r²SCAN+rVV10": -2.64, "HSE06-D3(BJ)": -2.84, "rev-vdW-DF2": -2.4, "RPBE": -1.79, "ωB97M-V": -2.76}, "agreement": "The slab's 4 methods with dispersion agree on the sign, and span 0.44 eV, or 17% of r²SCAN+rVV10's value. RPBE, without dispersion, has the same sign as r²SCAN+rVV10.", "zero_point_term_to_add_eV": {"r²SCAN+rVV10": 0.04}}], "rate_constants": {"about": "log₁₀ of rates in s⁻¹ over one saddle at one site, by harmonic transition-state theory. Each takes its method's energies, and r²SCAN+rVV10's quantum vibrations of the atoms that the zero-point terms cover, with those under 50 cm⁻¹ raised to that. The spread is that of the methods with dispersion. It isn't the whole error, since tunnelling, other paths, anharmonic motion and the other atoms' entropy are left out. None is given where a barrier is too low for the theory, or from a molecule that the method binds by under 3kT. They haven't been checked against measurements, and aren't rates of growth or etching.", "tables": [{"of": "From the gas over the saddle. It's for a free site and an ideal gas at 1 Torr, and holds while adsorbed molecules mostly desorb again. None is given where they would mostly fill the site.", "rates": [{"celsius": 400, "log10_per_second": {"r²SCAN+rVV10": 0.1, "HSE06-D3(BJ)": 1.2, "rev-vdW-DF2": -0.5, "RPBE": -4.9, "ωB97M-V": -0.3}, "spread_in_decades": 1.7}, {"celsius": 600, "log10_per_second": {"r²SCAN+rVV10": 0.4, "HSE06-D3(BJ)": 1.3, "rev-vdW-DF2": 0.0, "RPBE": -3.4, "ωB97M-V": 0.2}, "spread_in_decades": 1.3}, {"celsius": 800, "log10_per_second": {"r²SCAN+rVV10": 0.7, "HSE06-D3(BJ)": 1.4, "rev-vdW-DF2": 0.3, "RPBE": -2.4, "ωB97M-V": 0.5}, "spread_in_decades": 1.1}, {"celsius": 1000, "log10_per_second": {"r²SCAN+rVV10": 0.9, "HSE06-D3(BJ)": 1.5, "rev-vdW-DF2": 0.6, "RPBE": -1.7, "ωB97M-V": 0.8}, "spread_in_decades": 0.9}]}, {"of": "From the path's start over the saddle. The molecule can desorb instead, so this doesn't rank gases by how readily they react.", "rates": [{"celsius": 400, "log10_per_second": {"r²SCAN+rVV10": 7.9, "HSE06-D3(BJ)": 7.6, "rev-vdW-DF2": 7.7, "RPBE": null, "ωB97M-V": 6.7}, "spread_in_decades": 1.2}, {"celsius": 600, "log10_per_second": {"r²SCAN+rVV10": 8.9, "HSE06-D3(BJ)": 8.7, "rev-vdW-DF2": 8.7, "RPBE": null, "ωB97M-V": 7.9}, "spread_in_decades": 1.0}, {"celsius": 800, "log10_per_second": {"r²SCAN+rVV10": 9.5, "HSE06-D3(BJ)": 9.3, "rev-vdW-DF2": 9.3, "RPBE": null, "ωB97M-V": 8.7}, "spread_in_decades": 0.8}, {"celsius": 1000, "log10_per_second": {"r²SCAN+rVV10": 9.9, "HSE06-D3(BJ)": 9.7, "rev-vdW-DF2": 9.8, "RPBE": null, "ωB97M-V": 9.3}, "spread_in_decades": 0.6}]}, {"of": "Backwards from the path's end over the saddle.", "rates": [{"celsius": 400, "log10_per_second": {"r²SCAN+rVV10": -8.8, "HSE06-D3(BJ)": -9.2, "rev-vdW-DF2": -7.6, "RPBE": -7.5, "ωB97M-V": -10.0}, "spread_in_decades": 2.4}, {"celsius": 600, "log10_per_second": {"r²SCAN+rVV10": -4.1, "HSE06-D3(BJ)": -4.4, "rev-vdW-DF2": -3.2, "RPBE": -3.1, "ωB97M-V": -5.1}, "spread_in_decades": 1.9}, {"celsius": 800, "log10_per_second": {"r²SCAN+rVV10": -1.2, "HSE06-D3(BJ)": -1.4, "rev-vdW-DF2": -0.4, "RPBE": -0.3, "ωB97M-V": -2.0}, "spread_in_decades": 1.6}, {"celsius": 1000, "log10_per_second": {"r²SCAN+rVV10": 0.8, "HSE06-D3(BJ)": 0.6, "rev-vdW-DF2": 1.5, "RPBE": 1.6, "ωB97M-V": 0.2}, "spread_in_decades": 1.3}]}]}, "states": {"about": "All of these are r²SCAN+rVV10's, unless a key names another method. An atom's number is its place in the cell, and a bonded neighbour is any atom within about 1.3 times the sum of the covalent radii, which at a saddle can be a mere contact. Energies count from the surface before the step, with any arriving gas far away. An imaginary wavenumber is from DFT's curvature along a direction that the optimiser's model gave, so its size is a lower limit. Stiff vibrations are the harmonic ones above 1300 cm⁻¹, of the atoms around the reacting bonds alone. Bader's charges are left out where their basins were doubtful, and on a slab with covalent bonds between like atoms, where their signs can mislead. Löwdin's are on another scale, and are too positive by the electrons that their orbitals miss, as their mean shows. A slab's gap and edges are those of the whole thin slab at its k-points, surface states and underside included, so they aren't the material's own. Those points omit Γ, so they can overstate even the slab's gap, and serve only to compare states. Where a molecule has no bound empty level, its LUMO is a state of its box. The dipole is the whole cell's, and is positive where its positive end is on top.", "in_order": [{"state": "the surface before the step", "is": "a minimum", "bonded_neighbours_Å": {"Si11": "Si12 2.31, Si27 2.37, Ge23 2.42", "Si12": "Si11 2.31, Ge24 2.34, Ge28 2.35"}, "loewdin_charges_e": {"Si11": -0.12, "Si12": 0.27, "mean of all atoms": 0.03}, "gap_eV": {"r²SCAN+rVV10": 1.24, "HSE06-D3(BJ)": 1.64}, "band_edges_from_the_vacuum_eV": {"r²SCAN+rVV10": {"highest_filled": -5.06, "lowest_empty": -3.81}, "HSE06-D3(BJ)": {"highest_filled": -5.25, "lowest_empty": -3.61}}, "dipole_e_Å": 0.16}, {"state": "the arriving gas", "is": "a molecule of Si₂H₆", "lengths_Å": {"Si159–Si160": 2.34}, "stiff_vibrations_per_cm": [2209, 2214, 2215, 2216, 2224, 2225], "bonded_neighbours_Å": {"Si159": "H164 1.48, H165 1.48, H166 1.48, Si160 2.34", "Si160": "H163 1.48, H162 1.48, H161 1.48, Si159 2.34"}, "loewdin_charges_e": {"Si159": 0.4, "Si160": 0.4, "mean of all atoms": 0.05}, "homo_lumo_gap_eV": {"r²SCAN+rVV10": 7.19, "HSE06-D3(BJ)": 7.45}}, {"state": "the path's start", "is": "a minimum", "energy_eV": -0.45, "lengths_Å": {"Si159–Si12": 2.96, "Si160–Si11": 3.68, "Si159–Si160": 2.34}, "stiff_vibrations_per_cm": [1781, 2180, 2191, 2242, 2246, 2257], "bonded_neighbours_Å": {"Si11": "Si12 2.37, Si27 2.38, Ge23 2.43", "Si12": "H164 1.80, Ge24 2.36, Ge28 2.37, Si11 2.37", "Si159": "H166 1.48, H165 1.49, H164 1.56, Si160 2.34", "Si160": "H163 1.48, H162 1.48, H161 1.49, Si159 2.34"}, "loewdin_charges_e": {"Si11": -0.2, "Si12": 0.29, "Si159": 0.48, "Si160": 0.41, "mean of all atoms": 0.03}, "gap_eV": {"r²SCAN+rVV10": 1.65, "HSE06-D3(BJ)": 2.07}, "dipole_e_Å": 0.51, "other_bonds_since_the_reactants": "Si12–H164 formed"}, {"state": "the saddle", "is": "a saddle", "energy_eV": 0.14, "lengths_Å": {"Si159–Si12": 2.84, "Si160–Si11": 2.63, "Si159–Si160": 2.48}, "angles_deg": {"Si160–Si159–Si12": 97, "Si159–Si160–Si11": 77}, "imaginary_wavenumber_per_cm": 244, "stiff_vibrations_per_cm": [1595, 2000, 2064, 2078, 2151, 2174], "bonded_neighbours_Å": {"Si11": "Si27 2.35, Si12 2.37, Si160 2.63, Ge23 2.40", "Si12": "H164 1.68, Ge24 2.36, Ge28 2.36, Si11 2.37, Si159 2.84", "Si159": "H166 1.50, H165 1.51, H164 1.63, Si160 2.48, Si12 2.84", "Si160": "H163 1.49, H161 1.51, H162 1.51, Si159 2.48, Si11 2.63"}, "loewdin_charges_e": {"Si11": -0.07, "Si12": 0.27, "Si159": 0.41, "Si160": 0.37, "mean of all atoms": 0.03}, "gap_eV": {"r²SCAN+rVV10": 1.53, "HSE06-D3(BJ)": 1.98}, "dipole_e_Å": 0.12, "other_bonds_since_the_reactants": "Si12–H164 formed"}, {"state": "the path's end", "is": "a minimum", "energy_eV": -2.64, "lengths_Å": {"Si159–Si12": 2.33, "Si160–Si11": 2.34, "Si159–Si160": 4.11}, "stiff_vibrations_per_cm": [2196, 2198, 2206, 2207, 2210, 2213], "bonded_neighbours_Å": {"Si11": "Si160 2.34, Si27 2.35, Si12 2.40, Ge23 2.39", "Si12": "Si159 2.33, Si11 2.40, Ge24 2.38, Ge28 2.38", "Si159": "H164 1.49, H165 1.49, H166 1.49, Si12 2.33", "Si160": "H163 1.49, H161 1.49, H162 1.49, Si11 2.34"}, "loewdin_charges_e": {"Si11": 0.03, "Si12": 0.06, "Si159": 0.4, "Si160": 0.4, "mean of all atoms": 0.03}, "gap_eV": {"r²SCAN+rVV10": 1.86, "HSE06-D3(BJ)": 2.29}, "dipole_e_Å": 0.22}]}, "structures": {"about": "Positions in Å of the reacting groups and the atoms that hold them, with the vacuum along +z. The slab is periodic in its plane, so two bonded atoms may be printed a cell apart. The minima and saddles are r²SCAN+rVV10's.", "the path's start": "Si11 8.26 7.78 15.63; Si12 10.54 7.71 15.00; Ge23 7.82 5.88 14.18; Ge24 11.47 5.74 14.10; Si27 7.86 9.55 14.09; Ge28 11.45 9.64 13.96; Si159 10.98 7.38 17.91; Si160 9.50 8.89 18.91; H161 10.16 9.37 20.16; H162 9.28 10.05 18.01; H163 8.23 8.22 19.26; H164 11.45 7.95 16.54; H165 12.30 7.26 18.59; H166 10.45 6.02 17.64", "the saddle": "Si11 8.34 7.77 15.45; Si12 10.68 7.72 15.07; Ge23 7.80 5.83 14.16; Ge24 11.49 5.72 14.11; Si27 7.85 9.60 14.06; Ge28 11.46 9.65 13.96; Si159 10.36 7.50 17.89; Si160 8.06 8.42 17.99; H161 8.40 9.34 19.14; H162 6.89 9.21 17.46; H163 7.51 7.16 18.57; H164 11.21 8.08 16.62; H165 11.55 7.51 18.81; H166 10.21 6.08 17.44", "the path's end": "Si11 8.44 7.76 15.32; Si12 10.84 7.72 15.32; Ge23 7.81 5.80 14.12; Ge24 11.46 5.77 14.10; Si27 7.85 9.63 14.03; Ge28 11.46 9.59 13.99; Si159 11.68 7.78 17.50; Si160 7.57 7.85 17.49; H161 8.21 8.95 18.26; H162 6.10 8.09 17.44; H163 7.82 6.57 18.19; H164 11.30 9.05 18.17; H165 13.16 7.67 17.49; H166 11.11 6.65 18.28"}, "notes_on_the_results": {"doubts": ["Another proposed path, which might be lower, came to nothing in DFT. It reacted in another way first."]}, "run_times": ["relaxations with the learned potential PET-MAD and D3(BJ) (158 atoms): 21 s on 8 vCPUs (AMD EPYC).", "r²SCAN+rVV10 relaxation in our DFT code, with the learned potential PET-MAD choosing the steps, 6 runs (158 to 166 atoms): 66 to 203 s each on 16 vCPUs (AMD EPYC).", "r²SCAN+rVV10 single point in our DFT code, with a search for lower electronic states, 9 runs (158 to 166 atoms): 139 to 243 s each on 16 vCPUs (AMD EPYC).", "search for the step's paths with the learned potential PET-MAD and D3(BJ) (166 atoms): 2,621 s on 16 vCPUs (Intel Xeon).", "r²SCAN+rVV10 relaxation of a molecule in our DFT code, with the learned potential PET-MAD choosing the steps (8 atoms): 16 s on 8 vCPUs (AMD EPYC).", "r²SCAN+rVV10 single point of a molecule in our DFT code, with a search for lower electronic states (8 atoms): 25 s on 8 vCPUs (AMD EPYC).", "r²SCAN+rVV10 search for saddles and their ends in our DFT code, with the learned potential PET-MAD choosing the steps (166 atoms): 6,846 s on 16 vCPUs (AMD EPYC).", "rev-vdW-DF2 single point of a molecule in our DFT code, with a search for lower electronic states (8 atoms): 11 s on 8 vCPUs (AMD EPYC).", "RPBE single point of a molecule in our DFT code, with a search for lower electronic states (8 atoms): 6 s on 8 vCPUs (AMD EPYC).", "HSE06-D3(BJ) single point of a molecule in our DFT code, with a search for lower electronic states (8 atoms): 13 s on 8 vCPUs (AMD EPYC).", "ωB97M-V single point of a molecule in our DFT code, with a search for lower electronic states (8 atoms): 54 s on 8 vCPUs (AMD EPYC).", "rev-vdW-DF2 single point in our DFT code, with a search for lower electronic states (158 atoms): 123 s on 16 vCPUs (AMD EPYC).", "RPBE single point in our DFT code, with a search for lower electronic states (158 atoms): 80 s on 16 vCPUs (AMD EPYC).", "HSE06-D3(BJ) single point in our DFT code, with a search for lower electronic states (158 atoms): 28 s on one H200.", "ωB97M-V single point in our DFT code, with a search for lower electronic states (158 atoms): 97 s on one H200.", "rev-vdW-DF2 single points on 3 structures in our DFT code, with a search for lower electronic states (166 atoms): 443 s on 16 vCPUs (AMD EPYC).", "RPBE single points on 3 structures in our DFT code, with a search for lower electronic states (166 atoms): 398 s on 16 vCPUs (Intel Xeon).", "HSE06-D3(BJ) single points on 3 structures in our DFT code, with a search for lower electronic states (166 atoms): 81 s on one H200.", "ωB97M-V single points on 3 structures in our DFT code, with a search for lower electronic states (166 atoms): 317 s on one H200.", "r²SCAN+rVV10 force constants by finite differences in our DFT code, 4 runs (158 to 166 atoms): 615 to 1,952 s each on 16 vCPUs (AMD EPYC).", "r²SCAN+rVV10 force constants by finite differences in our DFT code (8 atoms): 80 s on 8 vCPUs (AMD EPYC)."]}